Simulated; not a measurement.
{"formula": "CaCuF6", "space_group": "R-3m", "property": "band gap", "method": {"name": "HSE06, without phonons or spin–orbit coupling", "program": "The DFT code, with its own PAW data", "known_error": "In our tests on 44 magnetic insulators of 3d metals, HSE06 missed the measured gap, mostly an edge of absorption, by 0.7 eV on average, and was usually too wide."}, "notes": ["HSE06 can hold up moments and open a false gap in a compound of more than divalent copper that is really a metal.", "The remaining notes are on the crystal's structure and ground state.", "Without a U, r²SCAN can turn an insulating oxide or halide with moments into a metal.", "r²SCAN can give a metal moments that are too large, or that the real one lacks, and can choose the wrong order."], "caution": "The crystal's structure or ground state is in some doubt; see the notes after the results.", "structure": {"cell": {"a": 7.038, "c": 6.371}, "sites": [["Ca", "3a", 0, 0, 0], ["Cu", "3b", 0, 0, 0.5], ["F", "18h", 0.117, 0.883, 0.677]], "relaxed_in": "r²SCAN", "starting_structure": "a calculated one from the Alexandria database"}, "values": {"band_gap_eV": 0.14, "gap_type": null, "least_direct_gap_eV": null, "sizes_of_the_largest_moments_within_atomic_spheres_μB": {"Cu": 0.68}}, "ground_state": {"method": "r²SCAN", "program": "dft", "energy_above_hull_meV_per_atom": 68, "band_gap_eV": 0.0, "magnetic_order": "ferromagnetic", "kind_of_order_is_decided_in_this_method": false}, "notes_on_the_results": {"notes": ["By itself the majority spin has a gap of 0.14 eV, and the minority spin one of 2.76.", "The band edges were sought over the whole zone, but the least direct gap wasn't.", "HSE06's state is the lowest that the DFT code found in a search among other orbitals, spin states and valences, in the ground state's cell and magnetic order.", "It lies 6.0 meV per atom below the state that HSE06 reaches without a search, which has no gap.", "Its orbitals appear to be complex ones, which carry currents even without spin–orbit coupling, since the DFT code gave up the symmetry between k and −k for them.", "Exact exchange can favour those in a structure that is held symmetric, whereas a distortion might favour real orbitals, with another gap.", "The search can miss a lower state, and doesn't try orders of the charges or orbitals that need a larger cell.", "The gap is from a k-mesh of 160 points, and changes by under 1% on one of 468.", "The remaining notes are on the crystal's structure and ground state.", "Another structure of this formula, one from Alexandria in space group P-1, lies 8 meV per atom below the crystal.", "The magnetic order is undecided, since the lowest states are too close to rank with confidence.", "The Cu ions lie on a symmetry axis and, by a rough count from the net moment, may have their d level partly filled, and no run started from a Jahn–Teller distortion that alternates from ion to ion. So r²SCAN could have missed a gap that needs such a distortion, or an order of the orbitals or charges."]}, "run_times": {"this_property": ["HSE06 single point (8 atoms, 160 k-points, spin-polarised): 76 s on 16 vCPUs (Intel Xeon).", "HSE06 search for a lower state of the electrons (8 atoms, 160 k-points, spin-polarised): 19 min on 16 vCPUs (Intel Xeon).", "HSE06 single point with a search for the band edges (8 atoms, 160 k-points, spin-polarised): 1.9 min on 16 vCPUs (Intel Xeon).", "HSE06 single point with a search for the band edges, on a denser k-mesh (8 atoms, 468 k-points, spin-polarised): 3.5 min on 16 vCPUs (Intel Xeon).", "Together these used 6.9 vCPU-hours."]}}